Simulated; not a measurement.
{"formula": "Ni4TiS4", "space_group": "I-42m", "property": "plasma frequency and Fermi velocity", "method": {"name": "r²SCAN", "program": "The DFT code and BoltzTraP2 26.3.1", "known_error": "In our tests on 28 metals, its plasma frequencies missed the measured ones by 13% in the median and were mostly too high, most of all in the magnets Fe and FeSn, at 1.7 and 2.6 times the measured."}, "notes": ["BoltzTraP2 interpolated the bands from 195 irreducible k-points. The sums over the Fermi surface are at 300 K, without spin–orbit coupling. The plasma frequency is Drude's, unscreened. All electrons are taken to have one mean free path λ, which isn't calculated. Correlations that make electrons heavier are left out.", "These are the figures of the magnetic order that is given, and can change much with that order."], "caution": "The crystal's structure or ground state is in some doubt; see the notes after the results.", "values": {"plasma_frequency_eV": 2.02, "rms_fermi_velocity_1e5_m_per_s": 1.85, "resistivity_times_mean_free_path_1e-16_ohm_m2": 25.4, "lowest_plasma_frequency_eV": 1.87, "highest_plasma_frequency_eV": 2.09, "resistivity_times_mean_free_path_along_best_axis_1e-16_ohm_m2": 23.5, "resistivity_times_mean_free_path_along_worst_axis_1e-16_ohm_m2": 30.2}, "structure": {"cell": {"a": 5.21, "c": 10.286}, "sites": [["Ni", "4c", 0, 0.5, 0], ["Ni", "4e", 0, 0, 0.2549], ["Ti", "2a", 0, 0, 0], ["S", "8i", 0.2454, 0.2454, 0.372]], "relaxed_in": "r²SCAN", "starting_structure": "a calculated one from the Alexandria database"}, "ground_state": {"method": "r²SCAN", "program": "dft", "energy_above_hull_meV_per_atom": 131, "magnetic_order": "antiferromagnetic", "kind_of_order_is_decided_in_this_method": false}, "notes_on_the_results": {"notes": ["The plasma frequency is 2.09 eV in the ab plane and 1.87 along c, with a root mean square of 2.02. On their own k-mesh, these sums have 0.71 states per eV and atom at the Fermi level.", "The resistivity times λ is 23.5 × 10⁻¹⁶ Ω m² in the ab plane and 30.2 along c, with a harmonic mean of 25.4.", "The remaining notes are on the crystal's structure and ground state.", "The magnetic order is undecided, since the lowest states are too close to rank with confidence. DFT often gives a metal weak moments that the real one lacks, so this one's may not be real."]}, "run_times": {"this_property": ["r²SCAN single point with band energies, 5 runs (18 atoms, 300 k-points, spin-polarised): from 59 s (bands at 40 k-points) to 4.7 min (bands at 320 k-points) on 16 vCPUs (Intel Xeon), summing to 13 min.", "BoltzTraP2, band interpolation and Boltzmann transport, 3 runs (18 atoms, 20 bands): from 6 s (90 irreducible k-points) to 8 s (195 irreducible k-points) on 4 vCPUs (AMD EPYC), summing to 21 s.", "Together these used 3.6 vCPU-hours."]}}